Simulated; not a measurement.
{"title": "On fluorinated monoclinic ZrO₂(-111), with 18.0 F per nm², SiBr₄ hands one Br to one Zr atom, and leaves with one of the surface's halogen atoms", "sort": "barrier of a ligand exchange", "process": "A model of a step in thermal atomic layer etching. Materials and reagents are varied systematically, so this pair needn't be a known or workable etch.", "equation": "F* + SiBr₄ → Br* + SiFBr₃", "notation": "A star marks what is bound to the surface. Each gas is the one written molecule, though some would condense or form dimers, as those of Al and Ga do strongly.", "surface": "fluorinated monoclinic ZrO₂(-111), with 18.0 F per nm². The reacting atom is one of the top Zr atoms, chosen for its bonds to F. It starts with 5 F and 3 O as neighbours, of which 1 F is terminal. Only paths that hand the ligand to that atom were searched.", "series": [{"series": "On fluorides and fluorinated surfaces, SiBr₄ hands one Br to a metal atom, and leaves with one of the surface's halogen atoms", "what_changes": "the surface", "here": "fluorinated monoclinic ZrO₂(-111), with 18.0 F per nm²"}, {"series": "On fluorinated monoclinic ZrO₂(-111), with 18.0 F per nm², a reagent hands one Br to one Zr atom, and leaves with one of the surface's halogen atoms", "what_changes": "the reagent", "here": "SiBr₄"}, {"series": "On fluorinated monoclinic ZrO₂(-111), with 18.0 F per nm², SiL₄ hands one L to one Zr atom, and leaves with one of the surface's halogen atoms", "what_changes": "the ligand L", "here": "Br"}], "method": {"slab": "The slab was cut from the bulk crystal, with 3 trilayers, of which the lowest is held. Some of the top layer's O were each exchanged for two F, at places that were sought with the learned potential PET-MAD and ranked in r²SCAN+rVV10. That layer is an oxyfluoride, with about a quarter of the F below the surface. Its back has the same ending, which is held too. For this record DFT relaxed all but the 48 held atoms of the slab's 132 (Zr₃₆O₄₈F₄₈), in a periodic cell of 11.97 by 12.18 Å at 114° (1.33 nm²) that is 27.5 Å high.", "dft": "Plane-wave PAW DFT, with a cutoff of 570 eV (around which the plane waves fade out), the Γ point alone, Gaussian smearing of 0.02 eV and a dipole correction. Each gas is one molecule in a box, at the same cutoff. Structures were converged on r²SCAN+rVV10's own forces, to 0.03 eV/Å unless a doubt says otherwise, by our optimiser, in which a learned potential only chooses the next point. Each energy is then a single point with a search for lower electronic states, magnetic ones included. The values in HSE06-D3(BJ), rev-vdW-DF2, RPBE and ωB97M-V are such single points on r²SCAN+rVV10's structures, and not those methods' own minima or saddles. RPBE has no dispersion term, so can put a state that dispersion binds, as it does a large adsorbed molecule, far too high.", "search": "Paths were searched with the potential PET-MAD (PET-MAD-S 1.6, learned from r²SCAN without spin), with D3(BJ) added. From 60 choices of reacting atoms it relaxed 204 poses with the bonds half made, tried to climb from 34 of them to saddles, and drove the bonds from 20 other starts, and found 26 paths, repeats included. The choices were of these sorts: Si goes to a terminal F of the same Zr atom; Si goes to a terminal F that isn't bonded to that Zr atom; Si goes to a bridging F of the same Zr atom; Si goes to a bridging F that isn't bonded to that Zr atom. 4 of the lowest paths were then tried in DFT. The record gives one that runs downhill from the gas if there is one, and otherwise the lowest, preferring those without side reactions. A lower path, or another reaction altogether, may exist. Any barrier between the gas and the path's start wasn't searched for in DFT. Where a path's products lie above its saddle, it was ranked mostly by their energy in the potential. The potential also searched for deeper bound states, from about 30 starts in which the ligand had already passed. In r²SCAN+rVV10, none had a rise to the products over 0.1 eV above the path's largest.", "zero_point_terms": "They are harmonic, from the vibrations of 7 atoms at and around the reacting bonds, with all the others held.", "warnings": "The optimiser's points go through the program's interface for dynamics, which can warn of a trajectory's energy whenever the search jumps to an unrelated structure. A real change of electronic state at a given structure shows against its single point, and is then listed as a doubt."}, "known_errors": ["This sort missed our check against the temperatures at which chlorosilanes begin to exchange Cl for F on fluoride powders, which tests only an order. Over 14 cases, the path's highest point over the free reagent in r²SCAN+rVV10 put 16 of 22 like pairs (73%) in the measured order, where the mark was 75% and chance gives 50%. No other reagent or sort of surface was tested. Si(CH₃)₄, which doesn't react, lay above SiCl₄ on 5 of the 5 fluorides that have both values, where the mark was 5 of 6. No single step's measured barrier was found.", "A search with twice the effort and another seed led DFT to a highest saddle or a product over 0.1 eV lower in 8 of 28 repeated cases (by up to 1.19 eV), and to another sort of outcome in 3. On bare oxides alone, it found a lower one in 4 of 7. A finer k-mesh changed 14 cases' energies by 0.003 eV on average (0.4% of their mean size), and by at most 0.01.", "Molecules and crystals passed our check of the changes between like cases, against measured or tabulated enthalpies, which include the vibrations that these energies lack. r²SCAN+rVV10's mean errors, with their shares of the enthalpies' mean size, were 0.17 eV (5%) for 19 sublimations of halides, 0.10 eV (9%) for 13 gaseous dimers and adducts, 0.31 eV (33%) for 9 gas reactions that each exchange two to four F for Cl (half of it from InF₃ alone) and 0.33 eV (35%) for 4 reactions that form gaseous acetylacetonates. In the first two groups its values mostly lie above the enthalpies. On r²SCAN+rVV10's structures the four shares were 4, 8, 50 and 52% in HSE06-D3(BJ); 11, 10, 39 and 46% in rev-vdW-DF2; 43, 42, 41 and 53% in RPBE; 4, 5, 35 and 24% in ωB97M-V.", "Energies are electronic ones, extrapolated to no smearing, with no zero-point, thermal or entropy terms and no spin–orbit coupling. They hold for this slab and coverage, and the slab's size wasn't varied for this case."], "doubts": ["Some of these results are doubtful; see the notes after them."], "reacting_bonds": {"site_and_mechanism": "Si goes to a terminal F of the same Zr atom", "bonds_to_form": ["Br136–Zr112", "Si133–F131"], "bonds_to_break": ["Si133–Br136"], "bonds_free_to_break_or_stay": ["F131–Zr112"]}, "outcome": "No saddle was found on this path. The path rose to a shallow minimum 0.20 eV above its start. So as far as it was followed, the step needs only the rise to the products apart. The rest of the way to the gas wasn't calculated.", "values": [{"quantity": "rise with no saddle", "definition": "The energy of the products apart less that of the adsorbed complex. r²SCAN+rVV10 found no saddle on the way. The other methods didn't test for one.", "eV": {"r²SCAN+rVV10": 1.14, "HSE06-D3(BJ)": 1.31, "rev-vdW-DF2": 1.09, "RPBE": 0.71, "ωB97M-V": 1.19}, "agreement": "The slab's 4 methods with dispersion span 0.22 eV, or 19% of r²SCAN+rVV10's value.", "zero_point_term_to_add_eV": {"r²SCAN+rVV10": 0.0}}, {"quantity": "largest rise", "definition": "Each method's own largest rise from one state to a later one, between the reactants and the products, among the states that it calculated. In r²SCAN+rVV10 it's from the adsorbed complex to the products apart.", "eV": {"r²SCAN+rVV10": 1.14, "HSE06-D3(BJ)": 1.31, "rev-vdW-DF2": 1.09, "RPBE": 1.44, "ωB97M-V": 1.19}, "agreement": "The slab's 4 methods with dispersion span 0.22 eV, or 19% of r²SCAN+rVV10's value.", "zero_point_term_to_add_eV": {"r²SCAN+rVV10": 0.0}}, {"quantity": "adsorption energy", "definition": "The energy of the adsorbed complex less that of the reactants apart. It's negative where the gas binds, before it reacts. Only places near the reacting sites were searched.", "eV": {"r²SCAN+rVV10": -0.51, "HSE06-D3(BJ)": -0.71, "rev-vdW-DF2": -0.39, "RPBE": 0.39, "ωB97M-V": -0.56}, "agreement": "The slab's 4 methods with dispersion agree on the sign, and span 0.32 eV, or 63% of r²SCAN+rVV10's value. RPBE, without dispersion, has the opposite sign to r²SCAN+rVV10.", "zero_point_term_to_add_eV": {"r²SCAN+rVV10": 0.01}}, {"quantity": "reaction energy", "definition": "The energy of the products apart less that of the reactants apart. It's negative where the step releases energy. The surface after was relaxed from this path's end, and may not be in its lowest form.", "eV": {"r²SCAN+rVV10": 0.63, "HSE06-D3(BJ)": 0.6, "rev-vdW-DF2": 0.7, "RPBE": 1.1, "ωB97M-V": 0.63}, "agreement": "The slab's 4 methods with dispersion agree on the sign, and span 0.10 eV, or 16% of r²SCAN+rVV10's value. RPBE, without dispersion, has the same sign as r²SCAN+rVV10.", "zero_point_term_to_add_eV": {"r²SCAN+rVV10": 0.01}}, {"quantity": "reaction energy before anything leaves", "definition": "The energy of the path's end less that of the reactants apart.", "eV": {"r²SCAN+rVV10": -0.19, "HSE06-D3(BJ)": -0.36, "rev-vdW-DF2": 0.07, "RPBE": 1.44, "ωB97M-V": -0.27}, "agreement": "The slab's 4 methods with dispersion disagree on the sign, and span 0.43 eV, at least twice the size of r²SCAN+rVV10's value. RPBE, without dispersion, has the opposite sign to r²SCAN+rVV10.", "zero_point_term_to_add_eV": {"r²SCAN+rVV10": 0.03}}, {"quantity": "desorption energy of what leaves", "definition": "The energy of the products apart less that of the path's end. It includes the surface's relaxation afterwards, and no barrier to it was searched for.", "eV": {"r²SCAN+rVV10": 0.82, "HSE06-D3(BJ)": 0.95, "rev-vdW-DF2": 0.64, "RPBE": -0.34, "ωB97M-V": 0.9}, "agreement": "The slab's 4 methods with dispersion agree on the sign, and span 0.31 eV, or 38% of r²SCAN+rVV10's value. RPBE, without dispersion, has the opposite sign to r²SCAN+rVV10.", "zero_point_term_to_add_eV": {"r²SCAN+rVV10": -0.01}}, {"quantity": "reaction energy once the surface has settled", "definition": "The same equation's energy, with the surface after in the lowest form that a separate search found for the ligand on that atom. It was relaxed by DFT, at a cutoff of 570 eV throughout, and no path to it was calculated. This record's doubts don't cover that form.", "eV": {"r²SCAN+rVV10": -0.13, "rev-vdW-DF2": -0.05, "RPBE": 0.15, "HSE06-D3(BJ)": -0.15, "ωB97M-V": -0.11}, "agreement": "The slab's 4 methods with dispersion agree on the sign, and span 0.10 eV, or 77% of r²SCAN+rVV10's value. RPBE, without dispersion, has the opposite sign to r²SCAN+rVV10."}], "notes": ["DFT also converged a saddle of a proposed path, at +0.48 eV from the reactants apart, which isn't on the path that is given."], "states": {"about": "All of these are r²SCAN+rVV10's, unless a key names another method. An atom's number is its place in the cell, and a bonded neighbour is any atom within about 1.3 times the sum of the covalent radii, which at a saddle can be a mere contact. Energies count from the surface before the step, with any arriving gas far away. A slab's gap and edges are those of the whole thin slab at its k-points, surface states and underside included, so they aren't the material's own. Where a molecule has no bound empty level, its LUMO is a state of its box. The dipole is the whole cell's, and is positive where its positive end is on top.", "in_order": [{"state": "the surface before the step", "is": "a minimum", "lengths_Å": {"F131–Zr112": 1.89}, "bonded_neighbours_Å": {"Zr112": "F131 1.89, F102 2.20, F118 2.23, F121 2.33, F117 2.41, O109 2.03, O88 2.17, O86 2.19", "F131": "Zr112 1.89"}, "bader_charges_e": {"Zr112": 2.78, "F131": -0.65}, "gap_eV": {"r²SCAN+rVV10": 4.72, "HSE06-D3(BJ)": 5.87}, "band_edges_from_the_vacuum_eV": {"r²SCAN+rVV10": {"highest_filled": -9.63, "lowest_empty": -4.91}, "HSE06-D3(BJ)": {"highest_filled": -10.51, "lowest_empty": -4.64}}, "dipole_e_Å": 0.02}, {"state": "the arriving gas", "is": "a molecule of SiBr₄", "lengths_Å": {"Si133–Br136": 2.19}, "bonded_neighbours_Å": {"Si133": "Br136 2.19, Br135 2.19, Br134 2.19, Br137 2.19", "Br136": "Si133 2.19"}, "bader_charges_e": {"Si133": 2.72, "Br136": -0.68}, "homo_lumo_gap_eV": {"r²SCAN+rVV10": 5.37, "HSE06-D3(BJ)": 6.11}}, {"state": "the adsorbed complex", "is": "a minimum off the path, the lowest that was found with the gas whole, which may lie at another site", "energy_eV": -0.51, "lengths_Å": {"Si133–Br136": 2.18, "Br137–Zr104": 3.79, "Br137–F129": 3.08}, "bonded_neighbours_Å": {"Zr104": "O111 1.96, O83 1.99, O93 2.26, F125 2.03, F116 2.07, F95 2.16, F101 2.37", "F129": "Zr108 1.90", "Si133": "Br136 2.18, Br135 2.19, Br134 2.19, Br137 2.22", "Br136": "Si133 2.18", "Br137": "Si133 2.22"}, "bader_charges_e": {"Zr104": 2.74, "F129": -0.67, "Si133": 2.72, "Br136": -0.66, "Br137": -0.67, "sum over the atoms from the gas": 0.06}, "gap_eV": {"r²SCAN+rVV10": 3.04, "HSE06-D3(BJ)": 3.84}, "dipole_e_Å": 0.17}, {"state": "the path's start", "is": "a minimum", "energy_eV": -0.39, "lengths_Å": {"Br136–Zr112": 4.18, "Si133–F131": 3.45, "Si133–Br136": 2.21, "F131–Zr112": 1.89}}, {"state": "the path's end", "is": "a minimum", "energy_eV": -0.19, "lengths_Å": {"Br136–Zr112": 2.88, "Si133–F131": 1.64, "Si133–Br136": 3.81, "F131–Zr112": 2.36}, "bonded_neighbours_Å": {"Zr112": "O109 2.03, O86 2.12, O88 2.13, F118 2.18, F121 2.22, F102 2.23, F131 2.36, F117 2.56, Br136 2.88", "F131": "Si133 1.64, Zr112 2.36", "Si133": "F131 1.64, Br137 2.16, Br135 2.17, Br134 2.17", "Br136": "Zr103 2.81, Zr112 2.88"}, "bader_charges_e": {"Zr112": 2.73, "F131": -0.88, "Si133": 2.91, "Br136": -0.57}, "gap_eV": {"r²SCAN+rVV10": 3.43, "HSE06-D3(BJ)": 4.32}, "dipole_e_Å": 0.66, "other_bonds_since_the_reactants": "Zr103–Br136 formed"}, {"state": "the surface after the step", "is": "a minimum", "lengths_Å": {"Br136–Zr112": 2.76}, "bonded_neighbours_Å": {"Zr112": "O109 2.03, O86 2.08, O88 2.09, F118 2.20, F102 2.24, F121 2.28, F117 2.43, Br136 2.76", "Br136": "Zr112 2.76, Zr103 2.97"}, "bader_charges_e": {"Zr112": 2.7, "Br136": -0.56}, "gap_eV": {"r²SCAN+rVV10": 3.33, "HSE06-D3(BJ)": 4.25}, "band_edges_from_the_vacuum_eV": {"r²SCAN+rVV10": {"highest_filled": -8.15, "lowest_empty": -4.82}, "HSE06-D3(BJ)": {"highest_filled": -8.75, "lowest_empty": -4.5}}, "dipole_e_Å": 0.17, "other_bonds_since_the_reactants": "Zr103–Br136 formed"}, {"state": "the leaving gas", "is": "a molecule of SiBr₃F", "lengths_Å": {"Si133–F131": 1.58}, "bonded_neighbours_Å": {"F131": "Si133 1.58", "Si133": "F131 1.58, Br137 2.18, Br134 2.18, Br135 2.18"}, "bader_charges_e": {"F131": -0.86, "Si133": 2.94}, "homo_lumo_gap_eV": {"r²SCAN+rVV10": 5.86, "HSE06-D3(BJ)": 6.57}}]}, "structures": {"about": "Positions in Å of the reacting groups and the atoms that hold them, with the vacuum along +z. The minima and saddles are r²SCAN+rVV10's. The slab is periodic in its plane, so two bonded atoms may be printed a cell apart.", "the path's start": "Zr103 -1.83 -0.35 14.63; Zr112 -1.41 3.38 15.09; F131 -1.06 3.95 16.86; Si133 -2.03 2.63 19.91; Br134 -3.70 3.86 19.20; Br135 -2.54 1.76 21.85; Br136 -1.65 0.97 18.50; Br137 -0.22 3.84 20.10", "the path's end": "Zr103 -1.85 -0.30 14.75; Zr112 -1.46 3.25 15.04; F131 -1.06 4.29 17.12; Si133 -1.34 4.69 18.68; Br134 -1.43 6.85 18.79; Br135 -3.26 3.83 19.22; Br136 -1.59 1.23 17.10; Br137 0.32 3.84 19.77"}, "notes_on_the_results": {"doubts": ["This path leaves the surface 0.76 eV above its lowest form, so its reaction energy, and any rise to its products, overstate what the exchange has to cost."]}, "run_times": ["search for a molecule's low forms with the learned potential OrbMol-v2, 2 runs (5 atoms): 10 to 11 s each on 8 vCPUs (AMD EPYC, Intel Xeon).", "search for the step's paths with the learned potential PET-MAD and D3(BJ) (137 atoms): 5,254 s on 16 vCPUs (Intel Xeon).", "r²SCAN+rVV10 relaxation, with the learned potential PET-MAD choosing the steps, 13 runs (132 to 137 atoms): 41 to 317 s each on 16 vCPUs (AMD EPYC, Intel Xeon).", "r²SCAN+rVV10 single point, with a search for lower electronic states, 15 runs (132 to 137 atoms): 85 to 276 s each on 16 vCPUs (AMD EPYC, AMD EPYC 9755, Intel Xeon, Intel Xeon 6975P-C).", "r²SCAN+rVV10 relaxation of a molecule in the DFT code, with the learned potential PET-MAD choosing the steps, 3 runs (5 atoms): 20 to 26 s each on 8 vCPUs (AMD EPYC, Intel Xeon).", "r²SCAN+rVV10 single point of a molecule in the DFT code, with a search for lower electronic states, 5 runs (5 atoms): 25 to 41 s each on 8 vCPUs (AMD EPYC, Intel Xeon).", "r²SCAN+rVV10 search for saddles and their ends in the DFT code, with the learned potential PET-MAD choosing the steps (137 atoms): 4,380 s on 16 vCPUs (Intel Xeon).", "rev-vdW-DF2 single point of a molecule in the DFT code, with a search for lower electronic states, 4 runs (5 atoms): 20 to 42 s each on 8 vCPUs (AMD EPYC, Intel Xeon).", "RPBE single point of a molecule in the DFT code, with a search for lower electronic states, 4 runs (5 atoms): 10 to 22 s each on 8 vCPUs (AMD EPYC, Intel Xeon).", "HSE06-D3(BJ) single point of a molecule in the DFT code, with a search for lower electronic states, 2 runs (5 atoms): 27 s each on 8 vCPUs (Intel Xeon).", "ωB97M-V single point of a molecule in the DFT code, with a search for lower electronic states, 2 runs (5 atoms): 99 to 106 s each on 8 vCPUs (Intel Xeon).", "rev-vdW-DF2 single point, with a search for lower electronic states, 3 runs (132 atoms): 43 to 199 s each on 16 vCPUs (AMD EPYC, Intel Xeon).", "RPBE single point, with a search for lower electronic states, 3 runs (132 atoms): 34 to 92 s each on 16 vCPUs (AMD EPYC, Intel Xeon Platinum 8488C).", "HSE06-D3(BJ) single point, with a search for lower electronic states, 2 runs (132 atoms): 19 to 21 s each on one H200.", "ωB97M-V single point, with a search for lower electronic states, 2 runs (132 atoms): 42 to 46 s each on one H200.", "rev-vdW-DF2 single points on 3 structures in the DFT code, with a search for lower electronic states (137 atoms): 187 s on 16 vCPUs (AMD EPYC).", "RPBE single points on 3 structures in the DFT code, with a search for lower electronic states (137 atoms): 326 s on 16 vCPUs (Intel Xeon).", "HSE06-D3(BJ) single points on 3 structures in the DFT code, with a search for lower electronic states (137 atoms): 56 s on one H100.", "ωB97M-V single points on 3 structures in the DFT code, with a search for lower electronic states (137 atoms): 156 s on one H100.", "r²SCAN+rVV10 force constants by finite differences in the DFT code, 4 runs (132 to 137 atoms): 98 to 1,020 s each on 16 vCPUs (AMD EPYC, Intel Xeon).", "r²SCAN+rVV10 force constants by finite differences in the DFT code, 2 runs (5 atoms): 205 to 298 s each on 8 vCPUs (Intel Xeon).", "search for bound states with the learned potential PET-MAD and D3(BJ) (137 atoms): 466 s on 16 vCPUs (AMD EPYC).", "search for low forms with the learned potential PET-MAD and D3(BJ) (132 atoms): 1,592 s on 16 vCPUs (AMD EPYC).", "HSE06-D3(BJ) single point, with a search for lower electronic states (132 atoms): 20 s on one H100.", "ωB97M-V single point, with a search for lower electronic states (132 atoms): 41 s on one H100.", "r²SCAN+rVV10 relaxation of a molecule in the DFT code, with the learned potential OrbMol-v2 choosing the steps, 2 runs (5 atoms): 16 to 17 s each on 16 vCPUs (AMD EPYC).", "HSE06-D3(BJ) single point of a molecule in the DFT code, with a search for lower electronic states, 2 runs (5 atoms): 11 s each on one H200.", "ωB97M-V single point of a molecule in the DFT code, with a search for lower electronic states (5 atoms): 17 s on one H100.", "ωB97M-V single point of a molecule in the DFT code, with a search for lower electronic states (5 atoms): 17 s on one H200."]}